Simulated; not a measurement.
{"formula": "Ca4SbAsO", "space_group": "I4mm", "property": "electronic permittivity and Born charges", "method": {"name": "HSE06 perturbation theory, with the ions held, on the structure from r²SCAN", "program": "dft", "known_error": "In our tests of HSE06 on 19 crystals without moments, the electronic permittivity was typically 2% from the measured one, and at worst 35% too low."}, "notes": ["The indices and the reflectance, at normal incidence, hold well below the gap and above the vibrations, and the polarisability is by Clausius and Mossotti's relation. A single permittivity is a mean over directions, and the single index and the reflectance follow from the mean electronic permittivity. The principal indices are listed lowest first, and the birefringence is their spread.", "Tensors have x along a and y in the plane of a and b, and a Born tensor is that of the atom at its site's listed position, with a row for each direction of the field. An element's sites are numbered in the structure's order.", "The structure's stability wasn't tested in HSE06.", "The values leave out spin–orbit coupling.", "The remaining notes are on the crystal's structure and ground state.", "The gap in r²SCAN is typically 20 to 30% too narrow, by our tests.", "With spin–orbit coupling a gap in r²SCAN is usually too narrow, so it needn't be nearer the real one than the gap without."], "caution": "Some of these results are doubtful; see the notes after them.", "structure": {"cell": {"a": 4.594, "c": 16.121}, "sites": [["Ca", "2a", 0, 0, 0], ["Ca", "2a", 0, 0, 0.3458], ["Ca", "4b", 0, 0.5, 0.1581], ["Sb", "2a", 0, 0, 0.8026], ["As", "2a", 0, 0, 0.5286], ["O", "2a", 0, 0, 0.1462]], "relaxed_in": "r²SCAN", "starting_structure": "a calculated one, made by putting other elements into a structure from the Materials Project or the Crystallography Open Database and relaxing it with the learned potential PET-OMat"}, "values": {"electronic_permittivity": 7.0, "refractive_index": 2.65, "principal_refractive_indices": [2.605, 2.666, 2.666], "birefringence": 0.06, "reflectance_below_the_gap": 0.204, "electronic_polarisability_Å3_per_formula_unit": 27.1, "electronic_permittivity_tensor": [[7.11, 0, 0], [0, 7.11, 0], [0, 0, 6.79]], "born_charges_e": [{"site": "Ca1", "mean": 2.36, "tensor": [[2.4, 0, 0], [0, 2.4, 0], [0, 0, 2.29]]}, {"site": "Ca2", "mean": 2.24, "tensor": [[2.37, 0, 0], [0, 2.37, 0], [0, 0, 1.97]]}, {"site": "Ca3", "mean": 2.25, "tensor": [[2.58, 0, 0], [0, 1.89, 0], [0, 0, 2.28]]}, {"site": "Sb", "mean": -2.91, "tensor": [[-2.95, 0, 0], [0, -2.95, 0], [0, 0, -2.81]]}, {"site": "As", "mean": -3.07, "tensor": [[-2.99, 0, 0], [0, -2.99, 0], [0, 0, -3.23]]}, {"site": "O", "mean": -3.13, "tensor": [[-3.31, 0, 0], [0, -3.31, 0], [0, 0, -2.78]]}]}, "ground_state": {"method": "r²SCAN", "program": "dft", "energy_above_hull_meV_per_atom": 1, "magnetic_order": "none"}, "notes_on_the_results": {"notes": ["Those differ slightly, which adds to the error of any difference between the runs, and can by itself fail a check.", "The field's first k-mesh was too coarse, so HSE06's response is from a finer one."]}, "run_times": {"this_property": ["HSE06 single point (7 atoms, 32 k-points): 11 s on 16 vCPUs (AMD EPYC).", "HSE06 DFPT permittivity and Born charges with their ground state (7 atoms, 32 k-points): 3.9 min on 16 vCPUs (AMD EPYC).", "r²SCAN DFPT permittivity and Born charges with their ground state (7 atoms, 32 k-points): 69 s on 4 vCPUs (Intel Xeon).", "r²SCAN DFPT permittivity and Born charges with their ground state (7 atoms, 100 k-points, 600-point k-mesh for the density and further k-points of its own for the field's response): 2.2 min on 4 vCPUs (AMD EPYC).", "HSE06 DFPT permittivity and Born charges with their ground state (7 atoms, 147 k-points, further k-points of its own for the field's response): 3.3 min on 32 vCPUs (AMD EPYC).", "Together these used 3.0 vCPU-hours."]}}